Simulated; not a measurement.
{"formula": "BaRe2O8·H2O", "space_group": "P-1", "property": "elastic stiffness", "method": {"name": "r²SCAN, from the stresses under small strains with the atoms relaxed, at 0 K", "program": "dft", "known_error": "In our tests of r²SCAN on semiconductors and insulators without moments, the bulk modulus was typically 6% from the measured one (167 crystals), and the shear modulus 4%, mostly too high (57)."}, "notes": ["The values leave out spin–orbit coupling.", "The remaining notes are on the crystal's structure and ground state.", "The gap in r²SCAN is typically 20 to 30% too narrow, by our tests."], "caution": "Some of these results are doubtful; see the notes after them.", "values": {"bulk_modulus_GPa": null, "shear_modulus_GPa": null, "young_modulus_GPa": null, "poisson_ratio": null, "elastically_stable": null, "elastic_constants_GPa": null, "density_g_per_cm3": 5.18}, "structure": {"cell": {"a": 7.324, "b": 7.461, "c": 15.476, "alpha": 90.22, "beta": 95.51, "gamma": 91.1}, "sites": [["Ba", "2i", 0.2234, 0.3026, 0.3633], ["Ba", "2i", 0.2273, 0.6716, 0.8625], ["Re", "2i", 0.2322, 0.7925, 0.4945], ["Re", "2i", 0.2372, 0.1924, 0.9863], ["Re", "2i", 0.273, 0.6329, 0.1457], ["Re", "2i", 0.3179, 0.3465, 0.6499], ["O", "2i", 0.0116, 0.915, 0.7549], ["O", "2i", 0.0795, 0.861, 0.5659], ["O", "2i", 0.0802, 0.162, 0.0617], ["O", "2i", 0.1255, 0.6296, 0.4269], ["O", "2i", 0.1413, 0.3212, 0.9014], ["O", "2i", 0.1518, 0.4743, 0.201], ["O", "2i", 0.1973, 0.5161, 0.6948], ["O", "2i", 0.2059, 0.6144, 0.0364], ["O", "2i", 0.248, 0.3231, 0.5413], ["O", "2i", 0.2392, 0.8498, 0.1803], ["O", "2i", 0.2796, 0.1427, 0.6994], ["O", "2i", 0.2986, -0.0107, 0.9453], ["O", "2i", 0.3013, 0.9706, 0.4335], ["O", "2i", 0.42, 0.7036, 0.5547], ["O", "2i", 0.4309, 0.2966, 0.0373], ["O", "2i", 0.4492, 0.6058, 0.3396], ["O", "2i", 0.4954, 0.4085, 0.8389], ["O", "2i", 0.4842, 0.1434, 0.2437], ["H", "2i", 0.0589, 0.0067, 0.2108], ["H", "2i", 0.0909, 0.9967, 0.7255], ["H", "2i", 0.4043, 0.0629, 0.207], ["H", "2i", 0.4375, 0.9409, 0.723]], "relaxed_in": "r²SCAN", "starting_structure": "a measured one from the Crystallography Open Database"}, "ground_state": {"method": "r²SCAN", "program": "dft", "energy_above_hull_meV_per_atom": 0, "magnetic_order": "none"}, "notes_on_the_results": {"notes": ["A strain of about 1% moves atoms by up to 0.15 Å, too far for the stresses to be taken as linear in it, so there are no reliable elastic constants. The crystal is very soft along that motion, or unstable. Atoms of the site O8, counting that element's sites in the structure's order, move furthest, one of them roughly along [110], under the strain ε₆ = +1.5% (x along a and y in the plane of a and b).", "A linear fit to the stresses all the same gives, in GPa, C₁₁ = 40.5, C₁₂ = 13.2, C₁₃ = 14.9, C₂₂ = 46.6, C₂₃ = 17.7, C₃₃ = 47.0, C₄₄ = 13.6, C₅₅ = 11.6, C₆₆ = 7.4, C₁₄ = 2.2, C₁₅ = −3.7, C₁₆ = 5.5, C₂₄ = −0.7, C₂₅ = 0.8, C₂₆ = −2.5, C₃₄ = 0.0, C₃₅ = 1.1, C₃₆ = −2.7, C₄₅ = 0.5, C₄₆ = −2.3, C₅₆ = 0.6 (atoms relaxed under strains of about 1%, x along a and y in the plane of a and b). Hill's mean of those gives a bulk modulus of 24.8 GPa and a shear modulus of 10.8 GPa. These numbers may be far off, and don't count as results."]}, "run_times": {"this_property": ["r²SCAN relaxation in a fixed cell for the elastic constants, 12 runs (56 atoms, 24 k-points): from 40 s (6 steps) to 2.1 min (7 steps) on 16 vCPUs, summing to 15 min."]}}